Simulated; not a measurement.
{"formula": "NiAsSe", "space_group": "P2_13", "property": "surface energy and work function", "of": {"face": "(1 1 0)", "termination": "half a plane of Se, with Ni2AsSe at 1.00 Å beneath it as cut"}, "method": {"name": "r²SCAN on a slab", "program": "dft", "known_error": "In our r²SCAN tests, work functions were 0.2 eV too low on average and up to 0.7 (37 faces of 16 crystals), and five elements' mean surface energies within 21% of measurement; compounds' are untested."}, "notes": ["The slab has no spin, so any moment that Ni would take up at the face is left out.", "The surface stress is rough: in our test on one face of a metal, it went from 0.8 to 1.9 N/m with the mesh and the thickness.", "The cut leaves half of one plane on each side, and a face that ends in a whole plane can have very different values.", "The cut breaks 12.4 Ni–Se (2.45 Å) and 4.1 Ni–As (2.41 Å) bonds per nm², for the two new faces together.", "The slab is bare and stoichiometric. A learned potential (PET-OMat) chose its cut and starting positions, from which r²SCAN relaxed it. A reconstruction may have been missed, and no other thickness was tried."], "structure": {"cell": {"a": 5.843}, "sites": [["Ni", "4a", 0.0041, 0.0041, 0.0041], ["As", "4a", 0.6218, 0.6218, 0.6218], ["Se", "4a", 0.3795, 0.3795, 0.3795]], "relaxed_in": "r²SCAN", "starting_structure": "a measured one from the Crystallography Open Database", "slab": {"atoms": 36, "thickness_A": 12.4, "surface_cell": {"a": 5.84, "b": 8.26, "gamma": 90.0}}}, "values": {"surface_energy_J_per_m2": 0.88, "work_function_eV": 5.16, "tensile_surface_stress_averaged_over_directions_N_per_m": 1.0, "outer_atoms_move_out_from_slab_middle_A": {"Se": 0.03}}, "ground_state": {"method": "r²SCAN", "program": "dft", "energy_above_hull_meV_per_atom": 0, "magnetic_order": "none"}, "notes_on_the_results": {"notes": ["Another cut of this face gives 0.93 J/m², as the mean of its two sides.", "Another cut of this face gives 0.88 J/m²."]}, "run_times": {"this_property": ["The learned potential PET-OMat, first guess at the structure, which DFT may not use (12 atoms): 10 s on 4 vCPUs (AMD EPYC).", "The learned potential PET-OMat, screening and relaxations of candidate slabs, 3 runs (at most 112 atoms): from 78 s (1 face) to 4.2 min (8 faces) on 16 vCPUs (AMD EPYC), summing to 7.5 min.", "r²SCAN relaxation in a fixed cell, 6 runs (cell with vacuum): from 59 s (24 atoms, 49 k-points, 6 steps) to 4.4 min (96 atoms, 12 k-points, 6 steps) on 16 vCPUs (AMD EPYC), summing to 14 min.", "r²SCAN single point, 11 runs: from 35 s (12 atoms, 1,200 k-points) to 3.0 min (96 atoms, 25 k-points, cell with vacuum) on 16 vCPUs (AMD EPYC), summing to 16 min.", "Together these used 10 vCPU-hours.", "These runs were for 6 cuts of its faces together."]}}